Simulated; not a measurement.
{"series": "Capture at the levels of Ni_C in diamond", "what_changes": "the charge", "about": "These values are gathered from the members' own records, and the series may have further members that aren't given here. A pair of members is compared in the methods that have both. The methods disagree on it if two put it in opposite orders, each by more than any stated margin, and it's otherwise too close to tell if one is within that margin. Signs are counted likewise. A percentage is null where the mean size is within the margin. Agreement between methods doesn't show that they're right.", "quantities": [{"quantity": "the level above the valence band, in eV", "methods_and_checks": ["DFT, in supercells of 120 to 224 sites, with the screened hybrid HSE06, r²SCAN with 1/ε∞ of exact exchange (DD-r²SCAN), the middle-range hybrid HISS and plain r²SCAN. Each has its own band edges and its own curves, along the line between the two charges' minima. A small v is a vacancy. HSE06's levels passed their lab check, missing 55 measured ones, mostly in Si, Ge and GaN, by 0.13 eV on average (10% of the gap), while HISS's and r²SCAN's failed it. HSE06's differences within a host missed by 0.14 eV, nearly their own mean size, its only three in oxides were about 0.4 eV too shallow, and no gate oxide or silicon nitride was checked."], "members": [{"member": "(+2/+1)", "HSE06": 0.24, "DD-r²SCAN": 0.35, "HISS": 0.32, "r²SCAN": 0.04}, {"member": "(+1/0)", "note": "Its own record has further notes.", "HSE06": 1.39, "DD-r²SCAN": 1.49, "HISS": 1.55, "r²SCAN": 1.11}, {"member": "(0/-1)", "note": "Its own record has further notes.", "HSE06": 2.56, "DD-r²SCAN": 2.64, "HISS": 2.79, "r²SCAN": 2.25}, {"member": "(-1/-2)", "HSE06": 4.68, "DD-r²SCAN": 4.85, "HISS": 5.03, "r²SCAN": 4.25}], "agreement": {"margin": 0.03, "all methods": {"on_each_member's_sign": {"agree": 4, "disagree": 0}, "on_each_pair's_order": {"agree": 6, "disagree": 0}}, "DD-r²SCAN against HSE06": {"on_each_member's_sign": {"agree": 4, "disagree": 0}, "on_each_pair's_order": {"agree": 6, "disagree": 0}, "mean_difference": 0.115, "mean_absolute_difference_as_percent_of_the_mean_size": 5.2, "mean_absolute_difference_in_changes_between_members_as_percent_of_their_mean_size": 1.9}, "HISS against HSE06": {"on_each_member's_sign": {"agree": 4, "disagree": 0}, "on_each_pair's_order": {"agree": 6, "disagree": 0}, "mean_difference": 0.205, "mean_absolute_difference_as_percent_of_the_mean_size": 9.2, "mean_absolute_difference_in_changes_between_members_as_percent_of_their_mean_size": 6.1}, "r²SCAN against HSE06": {"on_each_member's_sign": {"agree": 4, "disagree": 0}, "on_each_pair's_order": {"agree": 6, "disagree": 0}, "mean_difference": -0.305, "mean_absolute_difference_as_percent_of_the_mean_size": 13.8, "mean_absolute_difference_in_changes_between_members_as_percent_of_their_mean_size": 5.0}}}, {"quantity": "the mean of the two charges' relaxation energies, in eV", "methods_and_checks": ["DFT, in supercells of 120 to 224 sites, with the screened hybrid HSE06, r²SCAN with 1/ε∞ of exact exchange (DD-r²SCAN), the middle-range hybrid HISS and plain r²SCAN. Each has its own band edges and its own curves, along the line between the two charges' minima. A small v is a vacancy. These missed their lab check: 20 in HSE06, mostly in GaN, were too large by 0.17 eV on average (53% of their mean), as an offset and not a factor, though changes within a host were good to 28%."], "members": [{"member": "(+2/+1)", "HSE06": 0.24, "DD-r²SCAN": 0.24, "HISS": 0.27, "r²SCAN": 0.2}, {"member": "(+1/0)", "note": "Its own record has further notes.", "HSE06": 0.21, "DD-r²SCAN": 0.21, "HISS": 0.23, "r²SCAN": 0.18}, {"member": "(0/-1)", "note": "Its own record has further notes.", "HSE06": 0.2, "DD-r²SCAN": 0.2, "HISS": 0.22, "r²SCAN": 0.17}, {"member": "(-1/-2)", "HSE06": 0.2, "DD-r²SCAN": 0.2, "HISS": 0.2, "r²SCAN": 0.18}], "agreement": {"margin": 0.03, "all methods": {"on_each_member's_sign": {"agree": 4, "disagree": 0}, "on_each_pair's_order": {"agree": 0, "disagree": 0, "too_close_to_tell": 6}}, "DD-r²SCAN against HSE06": {"on_each_member's_sign": {"agree": 4, "disagree": 0}, "on_each_pair's_order": {"agree": 2, "disagree": 0, "too_close_to_tell": 4}, "mean_difference": 0.0, "mean_absolute_difference_as_percent_of_the_mean_size": 0.0, "mean_absolute_difference_in_changes_between_members_as_percent_of_their_mean_size": null}, "HISS against HSE06": {"on_each_member's_sign": {"agree": 4, "disagree": 0}, "on_each_pair's_order": {"agree": 2, "disagree": 0, "too_close_to_tell": 4}, "mean_difference": 0.0175, "mean_absolute_difference_as_percent_of_the_mean_size": 8.2, "mean_absolute_difference_in_changes_between_members_as_percent_of_their_mean_size": null}, "r²SCAN against HSE06": {"on_each_member's_sign": {"agree": 4, "disagree": 0}, "on_each_pair's_order": {"agree": 0, "disagree": 0, "too_close_to_tell": 6}, "mean_difference": -0.03, "mean_absolute_difference_as_percent_of_the_mean_size": 14.1, "mean_absolute_difference_in_changes_between_members_as_percent_of_their_mean_size": null}}}, {"quantity": "the classical barrier to capturing a hole, in eV, where the level is in the gap and the curves give one under 2.5", "methods_and_checks": ["DFT, in supercells of 120 to 224 sites, with the screened hybrid HSE06, r²SCAN with 1/ε∞ of exact exchange (DD-r²SCAN), the middle-range hybrid HISS and plain r²SCAN. Each has its own band edges and its own curves, along the line between the two charges' minima. A small v is a vacancy. These missed their lab check: half of 16 in HSE06 were 0.12 to 2.3 eV where the measured activation energy is under 0.09, so a high one doesn't show that the real capture is slow."], "members": [{"member": "(+2/+1)", "HSE06": 0.0, "DD-r²SCAN": 0.01, "HISS": 0.0, "r²SCAN": 0.03}, {"member": "(+1/0)", "note": "Its own record has further notes. HSE06's, DD-r²SCAN's, HISS's and r²SCAN's rest on an extended curve."}, {"member": "(0/-1)", "note": "Its own record has further notes. HSE06's is over 2.5."}, {"member": "(-1/-2)", "note": "HSE06's is over 2.5."}]}]}